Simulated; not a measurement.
{"formula": "Mn2O3F", "space_group": "Amm2", "property": "spontaneous polarisation and its reversal", "method": {"name": "r²SCAN+U (U = 1.7 eV on Mn), with a search for a non-polar structure from which the Berry phase could be followed, at 0 K", "program": "The DFT code, with our own scripts for that search", "known_error": "The error of these figures isn't known, since our tests against measurement counted no such run."}, "notes": ["References were sought only in the cell of the crystal's magnetic order. An antipolar order that needs a larger cell wasn't tried, and could lie far lower, even below the crystal.", "The search can miss a real ferroelectric, as in our tests it did NaNO₂, which reverses by turning its groups.", "The remaining notes are on the crystal's structure and ground state.", "In our tests on oxides, the gap in r²SCAN with a U missed measured ones by 0.5 eV on average, and was about as often too wide as too narrow.", "r²SCAN+U can choose the wrong magnetic order, or give one to a crystal that really has none."], "caution": "Some of these results are doubtful; see the notes after them.", "structure": {"cell": {"a": 2.887, "b": 6.184, "c": 6.99}, "sites": [["Mn", "2a", 0, 0, 0], ["Mn", "2b", 0.5, 0, 0.4695], ["O", "2a", 0, 0, 0.3043], ["O", "4e", 0.5, 0.1989, 0.9854], ["F", "2a", 0, 0, 0.6619]], "relaxed_in": "r²SCAN+U (U = 1.7 eV on Mn)", "starting_structure": "a calculated one from the Materials Project"}, "values": {"spontaneous_polarisation_μC_per_cm2": null, "switching_barrier_upper_bound_meV_per_atom": null, "polar_well_depth_upper_bound_meV_per_atom": null, "ideal_switching_field_upper_bound_MV_per_cm": null}, "ground_state": {"method": "r²SCAN+U", "program": "dft", "energy_above_hull_meV_per_atom": 34, "magnetic_order": "antiferromagnetic"}, "notes_on_the_results": {"notes": ["This run failed a check, so its figures are only in these notes, as calculated, and aren't given as values. The non-polar structure that was found is so distant that, without a firm path to it, it says little of the polar well.", "No polarisation or barrier is given. The reference is a non-polar structure halfway to the reversed crystal, but it came out with no gap, or one under 0.15 eV, which in a magnet may be a failing of the calculation. Each atom is taken straight to a nearby place of its kind in the reversed copy, so routes on which a group turns far, and most on which layers slide, aren't tried.", "Relaxed with its symmetry held, the reference has space group P2/m, and came out 447 meV per atom above the crystal.", "With its own axes and origin, it has a = 3.818 Å, b = 3.409 Å, c = 5.816 Å and beta = 103.29°, with Mn at 1a (0, 0, 0), Mn at 1f (0, 0.5, 0.5), O at 1b (0, 0.5, 0), O at 2m (0.1089, 0, 0.3324) and F at 1d (0.5, 0, 0).", "The reference lies so high that it says little of how firmly the crystal is polar, and no depth is given for the polar well.", "The search found only far references, which take a large shear, or a shift of over 1.2 Å for some atom or 0.56 Å as a root mean square. A real crystal may well not switch by so long a route.", "With a U this crystal's electrons have several states, which weren't searched again in the reference. That could therefore lie lower, so its energy, the well's depth and the field aren't given as values. Where a reference slides back into the crystal, it is relaxed again from a symmetric filling of the orbitals, which can leave it tens of meV per atom too high."]}, "run_times": {"this_property": ["The learned potential PET-OMat, screening of polarisation-switching paths (12 atoms, 2 paths): 22 s on 4 vCPUs (AMD EPYC).", "r²SCAN+U relaxation, 7 runs (12 atoms, spin-polarised): from 7 s (160 k-points, 2 steps) to 2.3 min (160 k-points, 22 steps) on 16 vCPUs, summing to 6.6 min.", "r²SCAN+U single point, 3 runs (12 atoms, spin-polarised): from 19 s (600 k-points) to 26 s (288 k-points) on 16 vCPUs (Intel Xeon), summing to 65 s.", "Together these used 2.1 vCPU-hours."]}}